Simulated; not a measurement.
{"formula": "AgPd(IO3)3", "space_group": "P-1", "property": "the gap and the moments in a hybrid functional", "method": {"name": "a hybrid functional, starting from the crystal as relaxed in r²SCAN", "program": "dft", "settings": {"hybrid": "PBE0"}, "run_in": "PBE0", "as_run": ["The DFT code calculated the crystal as relaxed in r²SCAN, with no atom moved, in PBE0, which has 25% exact exchange at every range, with the rest of exchange and correlation from PBE."], "in_general": "Bands and any moments are made self-consistent in the hybrid from the ground state's magnetic order, with atoms held and without spin–orbit coupling. The less a crystal screens, the more exact exchange it needs. In our tests against 125 nonmagnetic solids' measured gaps, HSE06 was mostly nearer where PBE0 gave under 5 eV, which averaged 0.5 too wide. PBE0 was nearer above. Beyond 6.5 eV both fell short. The DFT code gives the levels and the moments, and our own scripts find the band edges among them."}, "notes": ["The DFT code calculated the crystal as relaxed in r²SCAN, with no atom moved, in PBE0, which has 25% exact exchange at every range, with the rest of exchange and correlation from PBE."], "values": {"band_gap_by_PBE0_in_eV": 4.08}, "structure": {"cell": {"a": 7.385, "b": 8.078, "c": 8.519, "alpha": 63.18, "beta": 76.7, "gamma": 82.74}, "sites": [["Ag", "2i", 0.3085, 0.164, 0.1635], ["Pd", "1a", 0, 0, 0], ["Pd", "1b", 0, 0, 0.5], ["I", "2i", 0.2588, 0.6448, 0.7632], ["I", "2i", 0.2815, 0.2054, 0.5992], ["I", "2i", 0.3045, 0.7114, 0.2145], ["O", "2i", 0.0817, 0.2222, 0.7703], ["O", "2i", 0.107, 0.861, 0.7236], ["O", "2i", 0.137, 0.2272, 0.438], ["O", "2i", 0.2198, 0.56, 0.0018], ["O", "2i", 0.2724, 0.9329, 0.014], ["O", "2i", 0.3253, 0.4466, 0.5065], ["O", "2i", 0.3319, 0.828, 0.3469], ["O", "2i", 0.4512, 0.3282, 0.8649], ["O", "2i", 0.4781, 0.764, 0.6874]], "relaxed_in": "r²SCAN", "starting_structure": "a measured one from the Crystallography Open Database"}, "notes_on_the_results": {"notes": ["Band gap (PBE0): 4.08 eV, indirect, from the zone-boundary point k = (0, 0.5, 0) to the zone-boundary point k = (0.5, 0, 0). The least direct gap is 4.14 eV, at the zone-boundary point k = (0.5, 0, 0). r²SCAN's own gap is 1.87 eV, from the zone-boundary point k = (0, 0.5, 0) to the zone-boundary point k = (0.5, 0, 0.5), and its least direct gap is 1.93 eV. Here k is in the reciprocal axes of the conventional cell."]}, "run_times": {"this_calculation": ["PBE0 single point with band energies (28 atoms, 3×3×3 k-mesh, bands at 8 k-points): 2.6 min on 32 vCPUs (Intel Xeon)."]}}